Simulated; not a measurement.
{"formula": "ZrFe6Ge4", "space_group": "R-3m", "property": "altermagnetism and spin splitting", "method": {"name": "r²SCAN", "program": "dft", "known_error": "Its classing of a given order agreed with a second analysis for all 137 antiferromagnets in our tests, so it is as sure as the calculated order and structure."}, "notes": ["The remaining notes are on the crystal's structure and ground state.", "r²SCAN puts the magnetic metals Cr, Fe and Co too low in energy beside many of their compounds, so one that has been made can seem unstable, most of all where that element is among its competing phases.", "r²SCAN can give a metal moments that are too large, or that the real one lacks, and can choose the wrong order."], "values": {"is_altermagnet": false, "largest_spin_moment_within_a_sphere_μB": 2.72, "best_other_order_less_best_altermagnet_meV_per_magnetic_atom": -305}, "structure": {"cell": {"a": 5.095, "c": 20.052}, "sites": [["Zr", "3a", 0, 0, 0], ["Fe", "18h", 0.1631, 0.8369, 0.4367], ["Ge", "6c", 0, 0, 0.131], ["Ge", "6c", 0, 0, 0.3329]], "relaxed_in": "r²SCAN", "starting_structure": "a calculated one from the Materials Cloud three-dimensional crystals database, as copied in the data set Massive Atomic Diversity"}, "ground_state": {"method": "r²SCAN", "program": "dft", "energy_above_hull_meV_per_atom": 4, "magnetic_order": "antiferromagnetic"}, "notes_on_the_results": {"notes": ["In the calculated order, spins are parallel out to 3.91 Å, and opposed in all of the Fe–Fe pairs at 4.14 Å and in none at 4.41 Å. The real crystal's pattern can be another.", "It isn't an altermagnet, since a translation takes one spin's atoms to the other's, which makes the two spins' bands the same at every k-point. Of the orders that were searched, the best altermagnet lies 305 meV per Fe higher. That compares the best order of each sort on the structure and k-points of the search's rougher runs, and so leaves out what each gains by relaxing."]}}